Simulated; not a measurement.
{"material": "Pm-3m ScPd₃(111) on I4/mcm Mo₅Si₃(101)", "family": "joints between two conductors", "design": {"substrate": "Mo5Si3", "film": "ScPd3", "fit": 1}, "method": "One abrupt interface between two stoichiometric slabs in vacuum, at 0 K, with the film strained to the substrate. Indices are on the axes of each space group's standard setting. Each crystal was relaxed beforehand in r²SCAN+rVV10 in VASP. The learned potential PET-MAD ranked its faces and endings, and with D3 chose the arrangement, and but for magnetic metals and some other magnets set the film's thinning and inner displacements and each slab's far face, which DFT holds as they are. r²SCAN+rVV10 in our DFT code (PAW, 480 eV, dipole correction) relaxed up to 6 Å on each side of the interface, and the same atoms of each slab alone, for up to three pairs of endings. The values are those of the pair with the highest work of separation less the cost of its two cuts, which is the potential's less what the bare slabs gain in DFT.", "check_against_measurements": {"summary": "The works were compared with published values for 30 pairs. The 6 pairs of solid elements, whose values rest on estimated surface energies, were 0.27 J/m² off (root mean square), but the 24 of a metal on a carbide, nitride or boride, mostly measured as liquid drops and then raised by 28% (the median by which the solid metals' calculated surface energies exceed their liquids' measured surface tensions), were 1.3 J/m² too high on average, and their differences hardly beat predicting none (1.15 against 1.26 J/m²). The work functions of 41 faces, nearly all of elements, were 0.31 eV off, and 0.11 eV too low on average. Works between other compounds, and the distance, are unchecked. About a fifth of the library was added after this comparison: most of its magnets, ordered alloys and semimetals, every crystal of over 24 atoms, and those with Pr, Nd or a noble gas.", "properties": {"work of separation": {"bar": "missed, with an error in a change of 1.18 J/m², against a bar of 0.45 and 1.44 for predicting no change", "least_change_taken_as_resolved": "1.45 J/m²"}, "contact potential": {"bar": "missed, with an error in a change of 0.41 eV, against a bar of 0.30 and 0.82 for predicting no change", "least_change_taken_as_resolved": "0.45 eV"}}}, "warnings": ["Nothing tests how far the two crystals would react in time, or whether this interface could be grown. Other faces, endings or oxygen contents can give very different values."], "substrate": {"formula": "Mo5Si3", "space_group": "I4/mcm", "lattice_lengths_A": [9.634, 9.634, 4.892], "face": "(101)", "cells_in_the_ending": 1, "outer_planes_before_relaxing": "Mo, MoSi at 0.5 Å, Mo₂Si at 0.8 Å, Si at 1.1 Å", "on_the_relaxed_bare_face": "each element's outermost atom lies at a depth of 0.0 Å for Mo and 0.2 Å for Si", "bare_work_function_eV": 4.54}, "film": {"formula": "ScPd3", "space_group": "Pm-3m", "lattice_lengths_A": [3.966, 3.966, 3.966], "face": "(111)", "cells_in_the_ending": 1, "outer_planes_before_relaxing": "ScPd₃, ScPd₃ at 2.3 Å", "on_the_relaxed_bare_face": "each element's outermost atom lies at a depth of 0.0 Å for Pd and 0.1 Å for Sc", "note": "The lattice lengths are the unstrained crystal's, and the bare levels the strained film's.", "bare_work_function_eV": 4.55}, "fit": "4 cells of ScPd₃(111) on 2 of Mo₅Si₃(101), with [1-21] along [010], in 104.1 Å² and 192 atoms; the film is strained by −0.8% and −3.7% in the plane and +1.9% along its normal", "values": {"work_of_separation_J_per_m2": 3.83, "shortest_distance_across_A": 2.41, "contact_potential_eV": 0.01}, "standard_errors": {}, "definitions": {"work_of_separation_J_per_m2": "The energy to part the interface into two relaxed slabs, with the film still strained.", "shortest_distance_across_A": "The shortest distance between an atom of the substrate and one of the film.", "contact_potential_eV": "The film's work function less the substrate's, on the bare faces that join."}, "search": ["the learned potential PET-MAD, with D3's dispersion, relaxed 48 placings of 3 pairs of endings, and has a work of separation of 3.94 J/m² for this one", "Mo₅Si₃ ends, before relaxing and in one cell of its face, in Mo, MoSi at 0.5 Å, Mo₂Si at 0.8 Å, Si at 1.1 Å", "ScPd₃ ends, before relaxing and in one cell of its face, in ScPd₃, ScPd₃ at 2.3 Å"], "other_endings": ["in the same DFT with Mo₅Si₃ ending in MoSi, Mo₂Si at 0.4 Å, Si at 0.7 Å, Mo at 1.1 Å, which ranks 0.15 J/m² behind: contact potential +0.07 eV and work of separation 3.82 J/m², with a bare work function of 4.48 eV for Mo₅Si₃ and Pd–Si nearest across (its joined cell's furthest atom, of Pd, moved 0.80 Å)", "in the same DFT with Mo₅Si₃ ending in Mo, Mo at 0.7 Å, MoSi at 1.2 Å, Mo₂Si at 1.5 Å, which ranks 0.40 J/m² behind: contact potential +0.28 eV and work of separation 3.58 J/m², with a bare work function of 4.27 eV for Mo₅Si₃ and Pd–Mo nearest across (its joined cell's furthest atom, of Pd, moved 0.64 Å)"], "bonding": "shortest distance across 2.41 Å (Pd–Si, the film's atom first); contacts within 1.17 times their covalent radii and 0.7 Å of both atoms' shortest: Pd–Si 12.5 per nm² at 2.41–2.89 Å, Pd–Mo 17.3 per nm² at 2.60–3.01 Å, Sc–Si 4.8 per nm² at 2.80–3.07 Å, Sc–Mo 4.8 per nm² at 2.80–3.07 Å", "structure": {"cell_A": [[-6.411, 7.19, 0.0], [-8.064, -7.19, 0.0], [0.0, 0.0, 38.4]], "symbols": "Mo Si Mo Mo Si Mo Si Mo Mo Si Mo Mo Si Mo Si Mo Mo Si Mo Mo Si Mo Si Mo Mo Si Mo Mo Si Mo Si Mo Mo Si Mo Mo Si Mo Si Mo Mo Si Mo Mo Si Mo Si Mo Mo Si Mo Mo Si Mo Si Mo Mo Si Mo Mo Si Mo Si Mo Mo Si Mo Mo Si Mo Si Mo Mo Si Mo Mo Si Mo Si Mo Mo Si Mo Mo Si Mo Si Mo Mo Si Mo Mo Si Mo Si Mo Sc Pd Pd Pd Sc Pd Pd Pd Sc Pd Pd Pd Sc Pd Pd Pd Sc Pd Pd Pd Sc Pd Pd Pd Sc Pd Pd Pd Sc Pd Pd Pd Sc Pd Pd Pd Sc Pd Pd Pd Sc Pd Pd Pd Sc Pd Pd Pd Sc Pd Pd Pd Sc Pd Pd Pd Sc Pd Pd Pd Sc Pd Pd Pd Sc Pd Pd Pd Sc Pd Pd Pd Sc Pd Pd Pd Sc Pd Pd Pd Sc Pd Pd Pd Sc Pd Pd Pd Sc Pd Pd Pd Sc Pd Pd Pd", "substrate_atoms": 96, "positions_from_the_learned_potential_A": [[-11.38, -0.78, 6.61], [-6.41, 2.88, 6.82], [-8.54, -2.06, 7.06], [-6.59, 0.38, 6.97], [-10.78, -3.25, 6.84], [-4.11, 1.82, 7.35], [-1.98, 0.38, 7.2], [-5.03, 4.8, 7.78], [-9.27, -4.69, 8.38], [-12.24, -0.18, 8.93], [-10.22, -1.67, 9.05], [-7.56, -0.26, 9.14], [-3.49, 3.35, 9.21], [-5.86, 2.19, 9.36], [-7.97, -2.83, 9.54], [-2.98, 0.91, 9.96], [-4.89, 5.0, 10.59], [-8.79, -5.67, 11.0], [-10.06, -3.51, 11.25], [-8.38, -1.01, 11.36], [-4.33, 2.59, 11.38], [-5.7, 0.38, 11.47], [-10.93, -1.14, 11.72], [-6.69, 3.38, 12.11], [-2.83, 1.04, 12.78], [-5.82, 5.56, 13.18], [-3.8, 4.04, 13.41], [-9.21, -1.76, 13.54], [-5.18, 1.86, 13.53], [-8.35, -6.44, 13.65], [-9.61, -4.3, 13.93], [-11.87, -0.56, 14.29], [-6.53, 3.53, 14.97], [-2.39, 0.05, 15.38], [-3.66, 2.21, 15.56], [-10.0, -2.53, 15.78], [-6.02, 1.09, 15.69], [-6.52, 6.13, 15.75], [-4.46, 4.6, 15.88], [-9.17, -5.3, 16.54], [-11.73, -0.42, 17.09], [-8.51, -3.27, 17.84], [-5.44, 2.55, 17.64], [-11.08, -3.16, 17.98], [-6.79, 0.38, 18.05], [-9.06, -0.77, 17.81], [-3.14, 1.44, 18.12], [-5.55, 5.08, 18.1], [-4.14, -0.78, 6.61], [-7.24, -4.31, 6.82], [-7.71, 5.13, 7.06], [-13.83, 0.38, 6.97], [-9.95, 3.94, 6.84], [-11.35, 1.82, 7.35], [-9.22, 0.38, 7.2], [-5.86, -2.39, 7.78], [-8.44, 2.5, 8.38], [-5.0, -0.18, 8.93], [-2.98, -1.67, 9.05], [-0.32, -0.26, 9.14], [-4.32, -3.84, 9.21], [-6.68, -5.0, 9.36], [-7.14, 4.36, 9.54], [-10.22, 0.91, 9.96], [-5.72, -2.19, 10.59], [-7.96, 1.52, 11.0], [-9.23, 3.68, 11.25], [-1.14, -1.01, 11.36], [-11.57, 2.59, 11.38], [-12.94, 0.38, 11.47], [-3.7, -1.14, 11.72], [-7.51, -3.81, 12.11], [-10.07, 1.04, 12.78], [-6.65, -1.63, 13.18], [-4.63, -3.15, 13.4], [-1.97, -1.75, 13.54], [-6.02, -5.34, 13.54], [-7.52, 0.75, 13.63], [-8.79, 2.89, 13.91], [-4.62, -0.56, 14.27], [-7.37, -3.66, 15.0], [-9.64, 0.05, 15.34], [-10.91, 2.21, 15.57], [-9.17, 4.67, 15.77], [-6.85, -6.09, 15.72], [-7.36, -1.07, 15.76], [-5.29, -2.57, 15.84], [-8.32, 1.89, 16.44], [-4.49, -0.4, 17.07], [-7.69, 3.87, 17.83], [-6.32, -4.68, 17.73], [-3.86, -3.13, 17.92], [-14.08, 0.35, 18.0], [-1.88, -0.84, 17.89], [-10.37, 1.48, 18.03], [-6.35, -2.1, 18.09], [-9.27, 3.08, 31.76], [-1.44, 0.36, 31.79], [-7.27, 4.88, 31.79], [-3.44, -1.42, 31.79], [-1.91, -1.13, 29.51], [-9.74, 1.57, 29.5], [-3.92, -2.93, 29.5], [-7.72, 3.37, 29.5], [-10.2, 0.05, 27.18], [-8.78, 4.55, 27.18], [-8.18, 1.85, 27.18], [-6.76, 6.34, 27.18], [-9.25, 3.05, 24.85], [-1.42, 0.35, 24.85], [-7.24, 4.85, 24.85], [-3.43, -1.44, 24.85], [-1.88, -1.14, 22.57], [-9.7, 1.54, 22.52], [-3.88, -2.98, 22.55], [-7.72, 3.34, 22.55], [-6.2, 3.52, 20.46], [-8.72, 4.5, 20.14], [-2.94, 0.05, 20.23], [-10.78, 2.68, 20.19], [-13.3, -0.52, 31.76], [-5.48, -3.23, 31.79], [-11.3, 1.29, 31.79], [-7.48, -5.01, 31.79], [-5.94, -4.72, 29.51], [-5.71, 5.16, 29.5], [-7.95, -6.52, 29.5], [-11.75, -0.23, 29.5], [-6.17, 3.65, 27.18], [-12.81, 0.95, 27.18], [-12.21, -1.74, 27.18], [-10.79, 2.75, 27.18], [-13.28, -0.55, 24.85], [-5.45, -3.24, 24.85], [-11.27, 1.25, 24.85], [-7.47, -5.04, 24.85], [-5.93, -4.77, 22.55], [-5.68, 5.14, 22.56], [-7.93, -6.53, 22.48], [-11.75, -0.25, 22.54], [-10.19, -0.0, 20.4], [-12.78, 0.88, 20.03], [-6.95, -3.58, 20.26], [-6.71, 6.31, 20.22], [-8.08, -2.32, 31.76], [-6.67, 2.16, 31.79], [-6.08, -0.51, 31.79], [-8.67, 0.38, 31.79], [-7.13, 0.67, 29.51], [-8.55, -3.83, 29.5], [-9.14, -1.13, 29.5], [-6.53, -2.03, 29.5], [-9.01, -5.34, 27.18], [-7.59, -0.85, 27.18], [-6.99, -3.54, 27.18], [-5.57, 0.95, 27.18], [-8.06, -2.34, 24.85], [-6.64, 2.15, 24.85], [-6.05, -0.55, 24.85], [-8.66, 0.35, 24.85], [-7.12, 0.66, 22.48], [-8.53, -3.86, 22.51], [-9.11, -1.16, 22.55], [-6.51, -2.05, 22.57], [-4.85, -1.76, 20.46], [-7.56, -0.89, 20.24], [-8.22, 1.82, 19.37], [-9.52, -2.66, 20.14], [-4.05, 1.28, 31.76], [-10.7, -1.43, 31.79], [-10.11, -4.1, 31.79], [-4.63, 3.97, 31.79], [-11.16, -2.93, 29.51], [-4.52, -0.23, 29.5], [-5.11, 2.46, 29.5], [-2.5, 1.57, 29.5], [-4.98, -1.74, 27.18], [-3.56, 2.75, 27.18], [-2.96, 0.05, 27.18], [-9.6, -2.64, 27.18], [-4.03, 1.25, 24.85], [-10.67, -1.44, 24.85], [-10.08, -4.14, 24.85], [-4.62, 3.95, 24.85], [-11.12, -2.97, 22.56], [-4.5, -0.24, 22.56], [-5.09, 2.42, 22.56], [-2.46, 1.54, 22.52], [-9.0, -5.33, 20.01], [-3.57, 2.7, 20.23], [-12.15, -1.78, 20.23], [-5.53, 0.9, 20.07]], "relaxed_positions_A": [[-11.38, -0.78, 6.61], [-6.41, 2.88, 6.82], [-8.54, -2.06, 7.06], [-6.59, 0.38, 6.97], [-10.78, -3.25, 6.84], [-4.11, 1.82, 7.35], [-1.98, 0.38, 7.2], [-5.03, 4.8, 7.78], [-9.27, -4.69, 8.38], [-12.24, -0.18, 8.93], [-10.22, -1.67, 9.05], [-7.56, -0.26, 9.14], [-3.49, 3.35, 9.21], [-5.86, 2.19, 9.36], [-7.97, -2.83, 9.54], [-2.98, 0.91, 9.96], [-4.89, 5.0, 10.59], [-8.79, -5.67, 11.0], [-10.06, -3.51, 11.25], [-8.38, -1.01, 11.36], [-4.33, 2.59, 11.38], [-5.7, 0.38, 11.47], [-10.93, -1.14, 11.72], [-6.69, 3.38, 12.11], [-2.83, 1.04, 12.78], [-5.82, 5.56, 13.18], [-3.79, 4.05, 13.42], [-9.21, -1.76, 13.56], [-5.18, 1.86, 13.55], [-8.36, -6.41, 13.63], [-9.62, -4.28, 13.94], [-11.87, -0.56, 14.28], [-6.54, 3.55, 14.97], [-2.39, 0.01, 15.4], [-3.64, 2.19, 15.58], [-9.99, -2.52, 15.83], [-6.0, 1.1, 15.73], [-6.49, 6.15, 15.74], [-4.46, 4.58, 15.94], [-9.17, -5.29, 16.51], [-11.74, -0.41, 17.12], [-8.49, -3.27, 17.88], [-5.46, 2.58, 17.69], [-11.07, -3.13, 18.05], [-6.79, 0.38, 18.08], [-9.07, -0.78, 17.84], [-3.13, 1.46, 18.19], [-5.57, 5.12, 18.17], [-4.14, -0.78, 6.61], [-7.24, -4.31, 6.82], [-7.71, 5.13, 7.06], [-13.83, 0.38, 6.97], [-9.95, 3.94, 6.84], [-11.35, 1.82, 7.35], [-9.22, 0.38, 7.2], [-5.86, -2.39, 7.78], [-8.44, 2.5, 8.38], [-5.0, -0.18, 8.93], [-2.98, -1.67, 9.05], [-0.32, -0.26, 9.14], [-4.32, -3.84, 9.21], [-6.68, -5.0, 9.36], [-7.14, 4.36, 9.54], [-10.22, 0.91, 9.96], [-5.72, -2.19, 10.59], [-7.96, 1.52, 11.0], [-9.23, 3.68, 11.25], [-1.14, -1.01, 11.36], [-11.57, 2.59, 11.38], [-12.94, 0.38, 11.47], [-3.7, -1.14, 11.72], [-7.51, -3.81, 12.11], [-10.07, 1.04, 12.78], [-6.65, -1.63, 13.18], [-4.62, -3.14, 13.41], [-1.97, -1.76, 13.56], [-6.01, -5.33, 13.55], [-7.53, 0.78, 13.64], [-8.79, 2.92, 13.93], [-4.62, -0.56, 14.26], [-7.37, -3.65, 14.98], [-9.63, 0.01, 15.37], [-10.89, 2.19, 15.57], [-9.17, 4.67, 15.81], [-6.84, -6.08, 15.73], [-7.31, -1.06, 15.74], [-5.29, -2.6, 15.91], [-8.32, 1.88, 16.45], [-4.47, -0.4, 17.11], [-7.68, 3.88, 17.83], [-6.32, -4.65, 17.73], [-3.85, -3.11, 18.0], [-14.06, 0.4, 18.04], [-1.82, -0.83, 17.91], [-10.38, 1.5, 18.09], [-6.33, -2.05, 18.16], [-9.27, 3.09, 31.82], [-1.44, 0.38, 31.85], [-7.27, 4.9, 31.85], [-3.45, -1.4, 31.85], [-1.91, -1.11, 29.57], [-9.74, 1.59, 29.56], [-3.92, -2.91, 29.56], [-7.72, 3.39, 29.56], [-10.2, 0.07, 27.24], [-8.78, 4.57, 27.24], [-8.18, 1.87, 27.24], [-6.76, 6.36, 27.24], [-9.25, 3.07, 24.91], [-1.42, 0.37, 24.91], [-7.24, 4.87, 24.91], [-3.44, -1.43, 24.91], [-1.87, -1.12, 22.64], [-9.69, 1.56, 22.58], [-3.87, -2.96, 22.6], [-7.72, 3.35, 22.58], [-6.2, 3.53, 20.51], [-8.72, 4.52, 20.14], [-2.93, 0.04, 20.26], [-10.74, 2.69, 20.26], [-13.3, -0.5, 31.82], [-5.48, -3.21, 31.85], [-11.3, 1.31, 31.85], [-7.48, -5.0, 31.85], [-5.94, -4.71, 29.57], [-5.71, 5.18, 29.56], [-7.95, -6.5, 29.56], [-11.75, -0.21, 29.56], [-6.17, 3.67, 27.24], [-12.81, 0.97, 27.24], [-12.22, -1.73, 27.24], [-10.79, 2.77, 27.24], [-13.28, -0.53, 24.91], [-5.45, -3.22, 24.91], [-11.27, 1.27, 24.91], [-7.47, -5.02, 24.91], [-5.93, -4.75, 22.63], [-5.68, 5.15, 22.61], [-7.92, -6.52, 22.51], [-11.74, -0.24, 22.59], [-10.17, 0.02, 20.46], [-12.74, 0.9, 20.06], [-6.94, -3.58, 20.3], [-6.7, 6.33, 20.28], [-8.08, -2.3, 31.82], [-6.67, 2.18, 31.85], [-6.08, -0.49, 31.85], [-8.67, 0.4, 31.85], [-7.13, 0.69, 29.57], [-8.55, -3.81, 29.56], [-9.14, -1.11, 29.56], [-6.53, -2.01, 29.56], [-9.01, -5.32, 27.24], [-7.59, -0.83, 27.24], [-6.99, -3.52, 27.24], [-5.57, 0.97, 27.24], [-8.06, -2.32, 24.91], [-6.64, 2.17, 24.91], [-6.05, -0.53, 24.91], [-8.66, 0.37, 24.91], [-7.11, 0.67, 22.57], [-8.53, -3.85, 22.55], [-9.12, -1.15, 22.6], [-6.52, -2.04, 22.63], [-4.88, -1.74, 20.54], [-7.55, -0.86, 20.31], [-8.2, 1.83, 19.38], [-9.52, -2.64, 20.17], [-4.05, 1.3, 31.82], [-10.7, -1.41, 31.85], [-10.11, -4.08, 31.85], [-4.63, 3.99, 31.85], [-11.16, -2.91, 29.57], [-4.52, -0.21, 29.56], [-5.11, 2.48, 29.56], [-2.5, 1.59, 29.56], [-4.98, -1.73, 27.24], [-3.56, 2.77, 27.24], [-2.96, 0.07, 27.24], [-9.6, -2.62, 27.24], [-4.03, 1.27, 24.91], [-10.67, -1.43, 24.91], [-10.08, -4.12, 24.91], [-4.62, 3.97, 24.91], [-11.12, -2.95, 22.64], [-4.5, -0.22, 22.6], [-5.08, 2.43, 22.6], [-2.45, 1.55, 22.56], [-8.97, -5.32, 20.12], [-3.56, 2.72, 20.29], [-12.15, -1.78, 20.29], [-5.52, 0.92, 20.09]], "largest_force_eV_per_A": 0.074}, "run_times": ["structure search with the learned potential PET-MAD and D3 (192 atoms): 475 s on 16 vCPUs (AMD EPYC).", "r²SCAN+rVV10 relaxation of a slab in our DFT code, 7 runs (96 to 192 atoms): 52 to 629 s each on 16 vCPUs (AMD EPYC, Intel Xeon).", "r²SCAN+rVV10 single point of a slab in our DFT code, 3 runs (192 atoms): 273 to 354 s each on 60 vCPUs (AMD EPYC, Intel Xeon).", "r²SCAN+rVV10 single point of a slab in our DFT code, 4 runs (96 atoms): 75 to 217 s each on 16 vCPUs (AMD EPYC)."]}